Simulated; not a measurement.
{"formula": "Ti2SeS3", "space_group": "R-3m", "property": "one free layer's structure and bands, and the energy to peel it off the crystal", "method": {"name": "r²SCAN+rVV10", "program": "dft", "known_error": "In our tests its exfoliation energies lay within the wide scatter of measurements for three crystals and 35% under the one measurement for a fourth, and of gapless layers only graphene has been compared, whose work function it put 0.3 eV too low."}, "notes": ["The layer's values leave out spin–orbit coupling.", "The shortest contact between the crystal's layers is Se–S.", "The layer was relaxed with about 14 Å of vacuum between its images, keeping its symmetry, and wasn't tested for distortions or unstable vibrations. Its cell is converged to about 0.3% by its stress, with any steps made between relaxations in fixed cells.", "The space group and the ground state are the bulk crystal's, as are the sizes of the errors in the later notes, though their warnings about the method hold for the layer too."], "caution": "Some of these results are doubtful; see the notes after them.", "values": {"exfoliation_energy_meV_per_Å2": 18.4, "exfoliation_energy_meV_per_atom": 63, "exfoliation_energy_from_a_better_stacking_meV_per_Å2": 21.2, "layer_band_gap_eV": 0.0, "layer_work_function_eV": 5.8, "layer_magnetic_order": "none", "layer_thickness_between_outermost_nuclei_Å": 3.18, "layer_strain_when_freed_percent": 0.0, "layer_spacing_in_the_crystal_Å": 6.05, "shortest_contact_between_layers_Å": 3.66}, "structure": {"free_layer": {"layer_group_in_its_standard_setting": "p-3m1", "cell": {"a": 6.878, "b": 6.878, "gamma": 120.0}, "columns": ["element", "x", "y", "height_Å"], "atoms": [["Ti", 0.0, 0.0, 0.0], ["Ti", 0.0, 0.5, 0.0], ["Ti", 0.5, 0.0, 0.0], ["Ti", 0.5, 0.5, 0.0], ["Se", 0.3333, 0.6667, -1.588], ["Se", 0.6667, 0.3333, 1.588], ["S", 0.3342, 0.1671, -1.386], ["S", 0.8329, 0.1671, -1.386], ["S", 0.8329, 0.6658, -1.386], ["S", 0.1671, 0.3342, 1.386], ["S", 0.1671, 0.8329, 1.386], ["S", 0.6658, 0.8329, 1.386]], "relaxed_in": "r²SCAN+rVV10"}, "bulk_crystal": {"cell": {"a": 6.878, "c": 18.139}, "sites": [["Ti", "3a", 0, 0, 0], ["Ti", "9e", 0.5, 0, 0], ["Se", "6c", 0, 0, 0.2459], ["S", "18h", 0.1662, 0.8338, 0.5902]], "relaxed_in": "r²SCAN+rVV10", "starting_structure": "a calculated one from the Alexandria database"}}, "ground_state": {"method": "r²SCAN+rVV10", "program": "dft", "energy_above_hull_meV_per_atom": 14, "magnetic_order": "none"}, "notes_on_the_results": {"notes": ["By an estimate from runs of rigid layers, the crystal would gain 2.8 meV/Å² by sliding its layers to another stacking.", "The layer's bands touch or nearly do, so in this method any gap is under 0.05 eV.", "The remaining notes are on the crystal's structure and ground state.", "The ground state's bands, in r²SCAN+rVV10, touch or overlap only slightly, and that functional can close a real gap."]}, "run_times": {"this_property": ["r²SCAN+rVV10 single point, 10 runs (12 atoms): from 8 s to 86 s (both of those: 704 k-points) on 16 vCPUs (Intel Xeon), summing to 4.8 min.", "r²SCAN+rVV10 single point, 2 runs (12 atoms, 64 k-points, cell with vacuum): 14 to 17 s each on 4 vCPUs (Intel Xeon).", "r²SCAN+rVV10 relaxation in a fixed cell, 2 runs (12 atoms, 64 k-points, cell with vacuum, 4 steps): 11 to 21 s each on 16 vCPUs (Intel Xeon).", "r²SCAN+rVV10 single point with band energies, 2 runs (12 atoms, 64 k-points, cell with vacuum): 10 s (bands at 18 k-points) and 17 s (bands at 57 k-points) on 16 vCPUs (Intel Xeon).", "Together these used 94 vCPU-minutes."]}}